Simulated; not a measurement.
{"formula": "Y2Ni2Cu", "space_group": "Immm", "property": "orbital make-up of the electronic states", "method": {"name": "r²SCAN, with Löwdin's projections of the states", "program": "our DFT code", "known_error": "In our tests on 61 crystals, our DFT code and VASP agreed within 0.05 eV on a centre and 1 point on a share nine times in ten, but another choice of orbitals often changes a share by 10 to 60% of itself, and typically moves a centre by 0.1 eV, or by 0.3 for an early metal's d and 0.7 for a metal's p."}, "notes": ["Our DFT code projects the states on free atoms' orbitals, made orthogonal by Löwdin's method, and our own script averages over energy, so counts and shares are approximate.", "A shell's centre is the mean energy of the middle 80% of its filled states, over all its element's atoms, and its marks are the means around their 10% and 90% points. Its count includes its share of the bonds, so a formally empty shell has one too.", "Energies are from the Fermi level, and states are counted down to −12 eV, or −17 for Y 4d. A shell may have gaps between its marks, so its centre is a mean and needn't be a level. Weight in a distant band can pull a mark far out, and the centre too.", "Densities of states are of both spins, and are converged to about 5%, except beside narrow peaks and in dips. Those at the Fermi level are averaged over about 0.1 eV, so beside a steep edge they take in its tail.", "The rest of the states lies in shells that aren't named, such as most elements' outer s, or in no orbital, as between the atoms. Most metals' empty p shells aren't projected on, so their neighbours' counts and shares take in part of that weight.", "The d shell of Y is wide enough to take in part of the neighbours' states, so its weight in the filled states and at the Fermi level can be too high."], "values": {"filled_shells": {"Y 4d": {"electrons_per_atom": 2.2, "centre_eV": -2.24, "lower_mark_eV": -4.2, "upper_mark_eV": -0.3}, "Ni 3d": {"electrons_per_atom": 8.9, "centre_eV": -1.89, "lower_mark_eV": -3.0, "upper_mark_eV": -1.0}, "Cu 3d": {"electrons_per_atom": 9.7, "centre_eV": -3.06, "lower_mark_eV": -3.6, "upper_mark_eV": -1.7}}, "states_at_the_fermi_level_per_eV_per_atom": 0.56, "mean_states_per_eV_per_atom_in_ranges_from_the_fermi_level": {"−1.5 to 0 eV": 1.03, "−0.3 to 0 eV": 0.67, "0 to 0.3 eV": 0.52, "0 to 1.5 eV": 0.77}, "shares_at_the_fermi_level_percent": {"Y 4d": 51, "Ni 3d": 24, "Cu 3d": 3, "the rest": 21}, "states_at_the_fermi_level_per_eV_per_atom_of_its_element": {"Y 4d": 0.71, "Ni 3d": 0.34, "Cu 3d": 0.089}}, "structure": {"cell": {"a": 4.148, "b": 5.281, "c": 8.106}, "sites": [["Y", "4i", 0, 0, 0.2973], ["Ni", "4g", 0, 0.2673, 0], ["Cu", "2b", 0, 0.5, 0.5]], "relaxed_in": "r²SCAN", "starting_structure": "a calculated one from the Alexandria database"}, "ground_state": {"method": "r²SCAN", "program": "our DFT code", "energy_above_hull_meV_per_atom": 0, "magnetic_order": "none"}, "notes_on_the_results": {"notes": ["Within 1.5 eV of the Fermi level the density of states, per eV and atom and averaged over about 0.1 eV, is highest (2.16) at the lower end of that range. Within 1.5 eV of the Fermi level it is lowest (0.49) at +0.15 eV."]}, "run_times": {"this_property": ["Our DFT code, r²SCAN single point with density of states (5 atoms, 11×11×11 k-mesh, 20×20×20 k-mesh for the density of states): 34 s on 16 vCPUs (AMD EPYC)."]}}